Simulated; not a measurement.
{"formula": "Mn4O7F", "space_group": "Pc", "property": "Bader charges", "method": {"name": "r²SCAN+U (U = 1.7 eV on Mn), with Bader's analysis of the density", "program": "our DFT code", "known_error": "In our tests on over 100 crystals, our DFT code's and VASP's mean charges of an element differed by 0.01 e in the median, and by about 0.3 e at most, in perchlorates, where our DFT code's match a calculation with all the electrons."}, "notes": ["Sites are numbered by element in the order of the structure's list, and are given only where an element's atoms differ by 0.05 e or more.", "A Bader charge is not an oxidation state: in a salt it's usually smaller, and in an alloy it also counts how the atoms share the space.", "Our own script averages the atoms' charges, and gives any maximum of the density on a bond between two like atoms of a non-metal or metalloid to those atoms.", "Electrons between the atoms, as in an electride, count as an atom's unless the density has a maximum there.", "The remaining notes are on the crystal's structure and ground state.", "r²SCAN+U can choose the wrong magnetic order, or give one to a crystal that really has none."], "caution": "The crystal's structure or ground state is in some doubt; see the notes after the results.", "values": {"mean_charges_e": {"Mn": 2.01, "O": -1.04, "F": -0.73}, "charges_of_unlike_sites_e": {"Mn1": 2.05, "Mn2": 1.95, "Mn3": 2.04, "Mn4": 2.0}, "mean_basin_volumes_Å3": {"Mn": 6.9, "O": 11.0, "F": 10.4}}, "structure": {"cell": {"a": 4.87, "b": 8.792, "c": 5.382, "beta": 90.29}, "sites": [["Mn", "2a", 0, 0.1149, 0], ["Mn", "2a", -0.0004, 0.3763, 0.5434], ["Mn", "2a", 0.502, 0.1251, 0.7271], ["Mn", "2a", 0.5138, 0.3769, 0.2324], ["O", "2a", 0.1765, 0.236, 0.7642], ["O", "2a", 0.3302, 0.0035, 0.9778], ["O", "2a", 0.3366, 0.4878, 0.4909], ["O", "2a", 0.6726, 0.2555, 0.4897], ["O", "2a", 0.6788, 0.2367, 0.9835], ["O", "2a", 0.8289, 0.0066, 0.7523], ["O", "2a", 0.8364, 0.4845, 0.2729], ["F", "2a", 0.1715, 0.2484, 0.2461]], "relaxed_in": "r²SCAN+U (U = 1.7 eV on Mn)", "starting_structure": "a calculated one from the Materials Project"}, "ground_state": {"method": "r²SCAN+U", "program": "our DFT code", "energy_above_hull_meV_per_atom": 49, "magnetic_order": "ferromagnetic", "kind_of_order_is_decided_in_this_method": false}, "notes_on_the_results": {"notes": ["The remaining notes are on the crystal's structure and ground state.", "The magnetic order is undecided, since the lowest states are too close to rank with confidence.", "The crystal comes out as a metal with its U, which suits insulators: a U favours moments, and an order of charges or orbitals that would open a gap can be missed."]}, "run_times": {"this_property": ["Our DFT code, r²SCAN+U single point with Bader charges (24 atoms, 400 k-points, spin-polarised): 2.9 min on 16 vCPUs (AMD EPYC)."]}}